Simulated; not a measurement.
{"formula": "Sr3Te2Se", "space_group": "P-3m1", "property": "spin–orbit splittings at the band edges", "method": {"name": "r²SCAN with spin–orbit coupling", "program": "dft", "known_error": "In our tests on 11 semiconductors with no atom heavier than tellurium, r²SCAN's split-off energies were typically 5% under the measured ones (in Carrier and Wei, arXiv:cond-mat/0403409), while its gaps are usually too narrow, and its spin splittings have had only one test against measurement (Sakano et al., arXiv:1205.3005)."}, "notes": ["The bands, and so the gap, were made self-consistent with spin–orbit coupling, with no atom moved.", "The crystal has an inversion, which with time reversal keeps every level twofold, so no band's spins are split.", "The remaining notes are on the crystal's structure and ground state.", "The gap in r²SCAN+rVV10 is typically 20 to 30% too narrow, by our tests.", "With spin–orbit coupling a gap in r²SCAN+rVV10 is usually too narrow, so it needn't be nearer the real one than the gap without."], "values": {"r²SCAN_gap_without_the_coupling_eV": 2.13, "r²SCAN_gap_with_the_coupling_eV": 1.88, "valence_top_at": "Γ", "conduction_bottom_at": "M", "valence_spin_splitting_meV": 0, "valence_spin_splitting_coefficient_α_eV_Å": 0, "conduction_spin_splitting_meV": 0, "conduction_spin_splitting_coefficient_α_eV_Å": 0}, "structure": {"cell": {"a": 4.61, "c": 11.32}, "sites": [["Sr", "1a", 0, 0, 0], ["Sr", "2d", "1/3", "2/3", 0.3467], ["Te", "2d", "1/3", "2/3", 0.8268], ["Se", "1b", 0, 0, 0.5]], "relaxed_in": "r²SCAN+rVV10", "starting_structure": "a calculated one from the Open Quantum Materials Database"}, "ground_state": {"method": "r²SCAN+rVV10", "program": "dft", "energy_above_hull_meV_per_atom": 15, "magnetic_order": "none"}, "notes_on_the_results": {"notes": ["Without the coupling, the valence edge at Γ has three levels within 171 meV. With it, the second pair of levels there lies 132 meV lower than the first, and the third 748 meV lower. The closest fit to one threefold level has a split-off energy of 667 meV. That doesn't count as a value, since without the coupling another level lies 652 meV lower, and the coupling here may be strong enough to mingle the two.", "Without the coupling, the conduction edge isn't a threefold level that lies clear of the other bands, so it gets no split-off energy."]}, "run_times": {"this_property": ["r²SCAN single point, 2 runs (6 atoms): 8 s (50 k-points) and 11 s (243 k-points) on 4 vCPUs (AMD EPYC).", "r²SCAN single point with band energies, 2 runs (6 atoms, 50 k-points): 9 s (bands at 20 k-points) and 12 s (bands at 52 k-points) on 4 vCPUs (AMD EPYC).", "r²SCAN+SOC single point with band energies (6 atoms, 50 k-points, with a search for the band edges over many further k-points): 8 s on 16 vCPUs (AMD EPYC).", "Together these used 4.8 vCPU-minutes."]}}